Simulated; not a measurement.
{"formula": "CsCu4S3", "space_group": "P4/mmm", "property": "electric field gradients and quadrupole couplings", "method": {"name": "r²SCAN", "program": "dft", "known_error": "In our tests on 74 crystals, 83 quadrupole couplings of various elements lay typically 10% from the measured ones, and within 25% four times in five, though small ones can be far off."}, "notes": ["The gradients are for atoms at rest. Vzz is the tensor's principal value of largest size. A coupling is the size of eQVzz/h, for the isotope's tabulated quadrupole moment Q (Stone, IAEA, INDC(NDS)-0833, 2021). A site's number counts its element's sites in the structure's order."], "caution": "Some of these results are doubtful; see the notes after them.", "values": {"sites": {"Cs": {"Vzz_1e21_V_per_m2": -7.12, "asymmetry": 0.0, "isotope": "133Cs", "quadrupole_coupling_size_MHz": 0.59, "highest_NQR_line_MHz": 0.127}, "Cu": {"Vzz_1e21_V_per_m2": -4.43, "asymmetry": 0.39, "Vzz_axis": "at right angles to c", "isotope": "63Cu", "quadrupole_coupling_size_MHz": 23.5, "highest_NQR_line_MHz": 12.1}, "S1": {"Vzz_1e21_V_per_m2": -0.48, "asymmetry": 0.0, "isotope": "33S", "quadrupole_coupling_size_MHz": 0.799, "highest_NQR_line_MHz": 0.4}, "S2": {"Vzz_1e21_V_per_m2": -1.8, "asymmetry": 0.0, "isotope": "33S", "quadrupole_coupling_size_MHz": 3.02, "highest_NQR_line_MHz": 1.51}}}, "structure": {"cell": {"a": 3.952, "c": 9.67}, "sites": [["Cs", "1a", 0, 0, 0], ["Cu", "4i", 0, 0.5, 0.3525], ["S", "1b", 0, 0, 0.5], ["S", "2h", 0.5, 0.5, 0.2316]], "relaxed_in": "r²SCAN", "starting_structure": "a calculated one from the Materials Project"}, "ground_state": {"method": "r²SCAN", "program": "dft", "energy_above_hull_meV_per_atom": 14, "magnetic_order": "none"}, "notes_on_the_results": {"notes": ["By Löwdin's projections, Cu's d orbitals hold 9.76 electrons, and dxy + dx²−y² − (dxz + dyz)/2 − dz² is 0.00, with z along the axis of Vzz. These counts move charge from anions to cations, so they compare only between sites with like neighbours, and to about 0.03 electron. A positive imbalance makes Vzz more positive, but uneven p orbitals, which aren't counted, often outweigh it.", "At Cs, S1 and S2, a coarser mesh of k-points may change the gradient by up to a quarter, or by 0.04 × 10²¹ V/m² where it is small."]}, "run_times": {"this_property": ["r²SCAN single point with electric field gradients (8 atoms, 2,700 k-points): 12 s on 16 vCPUs (AMD EPYC).", "r²SCAN single point with electric field gradients (8 atoms, 1,280 k-points): 23 s on 4 vCPUs (AMD EPYC).", "r²SCAN single point (8 atoms, 588 k-points): 21 s on 4 vCPUs (AMD EPYC).", "Together these used 6.1 vCPU-minutes."]}}